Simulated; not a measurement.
{"formula": "NiRhF6", "space_group": "R-3", "property": "refractive index and optical absorption", "method": {"name": "r²SCAN+U by independent particles, moved to HSE06's gap, without excitons, local fields, phonons or spin–orbit coupling", "program": "dft", "known_error": "We have no test on magnets, and in our tests on 54 other crystals with direct gaps over 1.2 eV, it missed the refractive index measured below the gap by 3% on average."}, "notes": ["HSE06 can hold up moments and open a false gap in a compound that is really a metal, as many with one d electron or a mixed valence are.", "The onsets share the error of HSE06's gap. In our tests on 44 magnetic insulators of 3d metals, HSE06 missed the measured gap, mostly an edge of absorption, by 0.7 eV on average, and was usually too wide.", "Coordinates of k are in the reciprocal axes of the conventional cell.", "The remaining notes are on the crystal's structure and ground state.", "r²SCAN+U can choose the wrong magnetic order, or give one to a crystal that really has none."], "caution": "Some of these results are doubtful; see the notes after them.", "structure": {"cell": {"a": 4.933, "c": 13.535}, "sites": [["Ni", "3a", 0, 0, 0], ["Rh", "3b", 0, 0, 0.5], ["F", "18f", 0.01, 0.3584, 0.2495]], "relaxed_in": "r²SCAN+U (U = 2.4 eV on Ni)", "starting_structure": "a calculated one from the Open Quantum Materials Database"}, "values": {"refractive_index_at_long_wavelengths": 1.86, "electronic_permittivity": 3.45, "refractive_index_at_589_nm": 2.06, "refractive_index_at_589_nm_by_polarisation": {"across c": 2.01, "along c": 2.16}, "birefringence_at_long_wavelengths": 0.05, "birefringence_at_589_nm": 0.146, "abbe_number": null, "onset_of_direct_absorption_at_1_per_μm_eV": 2.23, "onset_above_band_gap_eV": 0.12, "onset_of_direct_absorption_at_10_per_μm_eV": 2.3, "direct_absorption_at_589_nm_per_μm": 0, "efficiency_of_an_ideal_solar_cell_0.5_μm_thick_by_direct_absorption_percent": 9.5}, "ground_state": {"method": "r²SCAN+U", "program": "dft", "energy_above_hull_meV_per_atom": 0, "magnetic_order": "ferromagnetic"}, "notes_on_the_results": {"notes": ["Every transition is moved up by 1.75 eV, which makes the least direct gap 2.23 eV, as in HSE06. The band gap in HSE06 is 2.11 eV, and without phonons nothing is absorbed between the two.", "The transition across r²SCAN+U's least direct gap, at the zone-boundary point k = (0.5, 0, 0.5), is forbidden or nearly so: its Kane energy 2|p|²/m is under 0.01 eV. No transition at that point up to 3.0 eV higher has a mean Kane energy of 1 eV. But absorption is strong just above that gap, so the transition across the least direct gap doesn't describe the edge.", "Up to 9 eV, the mean ε₂, smoothed by 0.1 eV, has 5 peaks, of which the lowest in energy and the most prominent are 1.6 at 2.4 eV, 3.0 at 3.5 eV, 3.4 at 5.0 eV and 4.3 at 5.9 eV.", "The mean index doesn't rise from 656 nm to 486, where it is 1.97 and 1.44, so it has no Abbe number.", "Sunlight (AM1.5G) offers 12.3 mA/cm² above the band gap of 2.11 eV, of which a film 500 nm thick on a mirror, with no reflection at its front, absorbs 5.8 by direct transitions. With only the radiative loss of a perfect absorber with that gap, a film's efficiency would be 9.5%. That is as uncertain as the absorption near the edge.", "The shift exceeds the gap that it corrects, so the strength of the absorption near the edge is uncertain. Where that absorption is strong, the index is uncertain too, even at long wavelengths. In a magnet one shift for all transitions is crude, and those within an ion's own shell, which colour many such crystals, are missing.", "The remaining notes are on the crystal's structure and ground state.", "The crystal's relaxation began in space group P-1 with 8 atoms in the primitive cell, and ended within 0.03 Å of the higher symmetry of space group R-3.", "The crystal has moments on Rh, which has no U, and in our tests on such compounds the gap in r²SCAN+U was typically a third of HSE06's.", "The ground state leaves out spin–orbit coupling, which is strong on Rh, and can change or remove the moments, and with them the order and any gap."]}, "run_times": {"this_property": ["HSE06 single point with band energies (8 atoms, 81 k-points, bands at 5 k-points, spin-polarised): 31 s on 16 vCPUs (AMD EPYC).", "r²SCAN+U single point with independent-particle optics (8 atoms, 8×8×8 k-mesh, 73 bands, k·p interpolation between the k-points, spin-polarised): 71 s on 4 vCPUs (AMD EPYC).", "r²SCAN+U single point with independent-particle optics (8 atoms, 8×8×8 k-mesh, 1 k-point for the optics, 20 empty bands, spin-polarised): 64 s on 4 vCPUs (AMD EPYC).", "Together these used 17 vCPU-minutes."]}}